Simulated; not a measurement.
{"formula": "MgPdPtGa", "space_group": "F-43m", "property": "Bader charges", "method": {"name": "r²SCAN, with Bader's analysis of the density", "program": "our DFT code", "known_error": "In our tests on over 100 crystals, our DFT code's and VASP's mean charges of an element differed by 0.01 e in the median, and by about 0.3 e at most, in perchlorates, where our DFT code's match a calculation with all the electrons."}, "notes": ["A Bader charge is not an oxidation state: in a salt it's usually smaller, and in an alloy it also counts how the atoms share the space.", "Our own script averages the atoms' charges, and gives any maximum of the density on a bond between two like atoms of a non-metal or metalloid to those atoms.", "Electrons between the atoms, as in an electride, count as an atom's unless the density has a maximum there.", "The values leave out spin–orbit coupling."], "structure": {"cell": {"a": 6.204}, "sites": [["Mg", "4a", 0, 0, 0], ["Pd", "4c", 0.25, 0.25, 0.25], ["Pt", "4d", 0.75, 0.75, 0.75], ["Ga", "4b", 0.5, 0.5, 0.5]], "relaxed_in": "r²SCAN", "starting_structure": "a calculated one from the Alexandria database"}, "values": {"mean_charges_e": {"Mg": 1.63, "Pd": -0.74, "Pt": -1.46, "Ga": 0.58}, "mean_basin_volumes_Å3": {"Mg": 5.0, "Pd": 18.9, "Pt": 23.3, "Ga": 12.5}}, "ground_state": {"method": "r²SCAN", "program": "our DFT code", "energy_above_hull_meV_per_atom": 25, "magnetic_order": "none"}, "run_times": {"this_property": ["Our DFT code, r²SCAN single point with Bader charges (4 atoms, 15×15×15 k-mesh): 11 s on 4 vCPUs (AMD EPYC)."]}}